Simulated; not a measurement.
{"formula": "CsLiCeCl5", "space_group": "C2/c", "property": "orbital make-up of the electronic states", "method": {"name": "r²SCAN+U (U = 1 eV on Ce), with Löwdin's projections of the states", "program": "dft", "known_error": "We haven't tested it with a U on an f shell, and without a U another choice of orbitals often changes a share by 10 to 60% of itself, and typically moves a centre by 0.1 eV, or by 0.3 for an early metal's d and 0.7 for a metal's p."}, "notes": ["The DFT code projects the states on free atoms' orbitals, made orthogonal by Löwdin's method, and our own script averages over energy, so counts and shares are approximate.", "A shell's centre is the mean energy of the middle 80% of its filled states, over all its element's atoms, and its marks are the means around their 10% and 90% points. Its count includes its share of the bonds, so a formally empty shell has one too.", "Energies are from the valence-band top, and states are counted down to −12 eV, or −17 for Cs 5p, Ce 5d and Cl 3p. A shell may have gaps between its marks, so its centre is a mean and needn't be a level. Weight in a distant band can pull a mark far out, and the centre too.", "The U lowers the filled states of the shell that it acts on and raises the empty ones, so these figures depend on its size.", "The shares of the highest filled and the lowest empty state are means over any states that are degenerate with them. Those within 0.3 eV can differ, since a flatter band nearby can outweigh that state.", "The rest of the states lies in shells that aren't named, such as most elements' outer s, or in no orbital, as between the atoms. Most metals' empty p shells aren't projected on, so their neighbours' counts and shares take in part of that weight.", "The empty d shell of Cs isn't projected on, so the other atoms' shares take in part of that weight.", "The d shell of Ce is wide enough to take in part of the neighbours' states, so its weight in the filled states can be too high.", "These states are calculated without spin–orbit coupling, which would split Ce 4f and Cs 5p.", "The remaining notes are on the crystal's structure and ground state.", "In our tests on UO₂, CeO₂ and CeF₃, the gap in r²SCAN+U was about 1 to 3 eV too narrow (against the measured gaps in Chen and Kaltsoyannis, J. Phys. Chem. C 126, 11426, 2022; Lukens et al., Chemical Science, 2023; and Itoh et al., Journal of Luminescence, 2009).", "r²SCAN+U can choose the wrong magnetic order, or give one to a crystal that really has none."], "caution": "The crystal's structure or ground state is in some doubt; see the notes after the results.", "structure": {"cell": {"a": 9.242, "b": 12.48, "c": 10.384, "beta": 112.85}, "sites": [["Cs", "4e", 0, 0.3469, 0.25], ["Li", "4e", 0, 0.6917, 0.25], ["Ce", "4a", 0, 0, 0], ["Cl", "4e", 0, 0.0762, 0.25], ["Cl", "8f", 0.0994, 0.2021, 0.6085], ["Cl", "8f", 0.1953, 0.426, 0.9162]], "relaxed_in": "r²SCAN+U (U = 1 eV on Ce)", "starting_structure": "a calculated one from the Alexandria database"}, "values": {"filled_shells": {"Cs 5p": {"electrons_per_atom": 6.0, "centre_eV": -7.58, "lower_mark_eV": -7.6, "upper_mark_eV": -7.5}, "Ce 5d": {"electrons_per_atom": 1.5, "centre_eV": null, "lower_mark_eV": null, "upper_mark_eV": -2.7}, "Ce 4f": {"electrons_per_atom": 1.2, "centre_eV": -0.18, "lower_mark_eV": -2.4, "upper_mark_eV": 0.0}, "Cl 3p": {"electrons_per_atom": 5.6, "centre_eV": -2.81, "lower_mark_eV": -3.7, "upper_mark_eV": -2.2}}, "shares_within_0.3_eV_of_the_valence_band_top_percent": {"Ce 4f": 100}, "shares_within_0.3_eV_of_the_conduction_band_bottom_percent": {"Ce 4f": 96, "Cl 3p": 3, "the rest": 1}, "shares_of_the_highest_filled_state_percent": {"Ce 4f": 100}, "shares_of_the_lowest_empty_state_percent": {"Ce 4f": 96, "Cl 3p": 2, "Ce 5d": 1, "the rest": 1}}, "ground_state": {"method": "r²SCAN+U", "program": "dft", "energy_above_hull_meV_per_atom": 47, "magnetic_order": "antiferromagnetic", "kind_of_order_is_decided_in_this_method": false}, "notes_on_the_results": {"notes": ["Part of Ce 5d lies far down, among the s bands, which pull its lower mark down to −15.0 eV, and can pull its centre too, which comes out at −4.96 eV, so neither is given as a value.", "The highest energy at which Cs 5p holds most of the states is −7.50 eV, and the next band begins 2.85 eV above that.", "The remaining notes are on the crystal's structure and ground state.", "The magnetic order is undecided, since the lowest states are too close to rank with confidence.", "The gap depends on the order: in r²SCAN+U and on the same k-points, another state, with a net moment of 1.0 μB per formula unit, has a gap that is 0.06 eV narrower.", "The electrons with a U may settle in several states, and this is the lowest that a search found in this cell."]}, "run_times": {"this_property": ["r²SCAN+U single point with density of states (16 atoms, 48 k-points, 384-point k-mesh for the density of states, spin-polarised): 3.0 min on 16 vCPUs (Intel Xeon)."]}}